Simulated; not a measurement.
{"formula": "KOs2O6", "space_group": "P-1", "property": "magnetic ground state among collinear orders", "method": {"name": "r²SCAN", "program": "dft", "known_error": "On oxides and halides that come out as metals without a U in our tests, it told rightly whether a magnet has a net moment or is an antiferromagnet in 25 of 44, and gave moments to 32 of 38 that have no magnetic order. Its competing phases and elements may have used one too. Put on one zero, their energies agreed within 0.13 meV per atom in nine of ten, but about one magnetic run in fifty ended in another state."}, "notes": ["The moments are spins alone, and a site's is that within a sphere whose radius is about 0.4 of its atom's shortest bond. That holds only a third to three quarters of a 4d or 5d ion's spin.", "A label such as Os1 counts that element's sites, in the structure's order.", "The values with spin–orbit coupling rest on a further run, with no atom moved and the spins started along c. All the others leave it out.", "Without a U, r²SCAN can turn an insulating oxide or halide with moments into a metal.", "The magnetic orders were compared without spin–orbit coupling, which is strong on Os, and can change which is lowest.", "r²SCAN can give a metal moments that are too large, or that the real one lacks, and can choose the wrong order."], "caution": "Some of these results are doubtful; see the notes after them.", "structure": {"cell": {"a": 5.605, "b": 6.441, "c": 7.255, "alpha": 65.43, "beta": 70.27, "gamma": 75.56}, "sites": [["K", "2i", 0.1908, 0.2013, 0.3905], ["Os", "2i", 0.1846, 0.8586, 0.952], ["Os", "2i", 0.3669, 0.4127, 0.7368], ["O", "2i", 0.0141, 0.3898, 0.8741], ["O", "2i", 0.0996, 0.9796, 0.1749], ["O", "2i", 0.3034, 0.7181, 0.7377], ["O", "2i", 0.3006, 0.5424, 0.4629], ["O", "2i", 0.379, 0.1087, 0.7582], ["O", "2i", 0.4865, 0.6885, 0.0398]], "relaxed_in": "r²SCAN", "starting_structure": "a calculated one from the Materials Project"}, "values": {"magnetic_order": "antiferromagnetic", "kind_of_order_is_decided_in_this_method": true, "net_moment_μB_per_formula_unit": 0.0, "site_moments_μB": {"Os1": [0.24, -0.24], "Os2": [0.4, -0.4], "O3": [0.04, -0.04], "O6": [0.03, -0.03]}, "with_spin_orbit": {"sizes_of_spin_moments_μB": {"Os": 0.19}}, "without_it_on_the_same_k_points": {"sizes_of_spin_moments_μB": {"Os": {"from": 0.23, "to": 0.39}}}, "list_of_orders": [{"order": "the ground state's order (spins opposed in all of the Os2–Os2 pairs at 3.08 Å, all of the Os1–Os2 pairs at 3.52 Å, all at 3.59 Å and none of the Os2–Os2 pairs at 5.13 Å)", "energy_meV_per_magnetic_atom": -5.7}, {"order": "spins opposed in all of the Os2–Os2 pairs at 3.08 Å, all of the Os1–Os2 pairs at 3.52 Å, half at 3.59 Å and all of the Os2–Os2 pairs at 5.13 Å", "energy_meV_per_magnetic_atom": -2.8}, {"order": "spins opposed in all of the Os2–Os2 pairs at 3.08 Å and all at 5.13 Å (0.3 μB on only half of the Os)", "energy_meV_per_magnetic_atom": -2.4}, {"order": "weak moments (0.1 μB on Os)", "energy_meV_per_magnetic_atom": 0}]}, "ground_state": {"method": "r²SCAN", "program": "dft", "energy_above_hull_meV_per_atom": 0}, "notes_on_the_results": {"notes": ["By their coarse meshes of k-points, the list's energies can be several meV off.", "Spins are parallel out to 2.51 Å, and opposed in all of the Os2–Os2 pairs at 3.08 Å and in all of the Os1–Os2 pairs at 3.52 Å. The pairs that O bridges at over 140° are Os–O–Os at 3.58 Å (142°), all opposed.", "This is the lowest state found from 17 collinear starts. The list's distances and energies, per Os, are from rougher runs with fewer k-points, on the structure relaxed from parallel spins. With the two compared states relaxed and with the full k-points, this state lies 7.3 meV per Os below the state with weak moments. The list leaves out further states, from −0.7 up."]}}